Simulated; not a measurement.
{"formula": "BaCuAsSe3", "space_group": "P2_1/m", "property": "electric field gradients and quadrupole couplings", "method": {"name": "r²SCAN+rVV10", "program": "dft", "known_error": "In our tests on 74 crystals, 83 quadrupole couplings of various elements lay typically 10% from the measured ones, and within 25% four times in five, though small ones can be far off."}, "notes": ["The gradients are for atoms at rest. Vzz is the tensor's principal value of largest size. A coupling is the size of eQVzz/h, for the isotope's tabulated quadrupole moment Q (Stone, IAEA, INDC(NDS)-0833, 2021). A site's number counts its element's sites in the structure's order.", "The remaining notes are on the crystal's structure and ground state.", "r²SCAN+rVV10 puts Cu's and Ag's filled d levels too high, so such a compound's gap is typically 0.6 to 1.1 eV too narrow, and can close."], "caution": "Some of these results are doubtful; see the notes after them.", "structure": {"cell": {"a": 8.471, "b": 4.046, "c": 9.064, "beta": 106.54}, "sites": [["Ba", "2e", 0.1981, 0.25, 0.2572], ["Cu", "2e", 0.0724, 0.25, 0.5842], ["As", "2e", 0.6681, 0.25, 0.1429], ["Se", "2e", 0.1211, 0.25, 0.8702], ["Se", "2e", 0.5424, 0.25, 0.8423], ["Se", "2e", 0.7723, 0.25, 0.4605]], "relaxed_in": "r²SCAN+rVV10", "starting_structure": "a calculated one from the Alexandria database"}, "values": {"sites": {"Ba": {"Vzz_1e21_V_per_m2": -6.56, "asymmetry": 0.15, "isotope": "137Ba", "quadrupole_coupling_size_MHz": 37.4, "highest_NQR_line_MHz": 18.8}, "Cu": {"Vzz_1e21_V_per_m2": 1.63, "asymmetry": 0.4, "Vzz_axis": "at 88° to its shortest bond (to Se)", "isotope": "63Cu", "quadrupole_coupling_size_MHz": 8.67, "highest_NQR_line_MHz": 4.45}, "As": {"Vzz_1e21_V_per_m2": -4.62, "asymmetry": 0.37, "isotope": "75As", "quadrupole_coupling_size_MHz": 34.8, "highest_NQR_line_MHz": 17.8}, "Se1": {"Vzz_1e21_V_per_m2": -13.2, "asymmetry": 0.66}, "Se2": {"Vzz_1e21_V_per_m2": -5.38, "asymmetry": 0.18}, "Se3": {"Vzz_1e21_V_per_m2": -7.65, "asymmetry": 0.83}}}, "ground_state": {"method": "r²SCAN+rVV10", "program": "dft", "energy_above_hull_meV_per_atom": 99, "magnetic_order": "none"}, "notes_on_the_results": {"notes": ["By Löwdin's projections, Cu's d orbitals hold 9.81 electrons, and dxy + dx²−y² − (dxz + dyz)/2 − dz² is 0.00, with z along the axis of Vzz. These counts move charge from anions to cations, so they compare only between sites with like neighbours, and to about 0.03 electron. A positive imbalance makes Vzz more positive, but uneven p orbitals, which aren't counted, often outweigh it.", "Where the asymmetry is near 1, Vzz's sign and axis say little."]}, "run_times": {"this_property": ["r²SCAN+rVV10 single point with electric field gradients (12 atoms, 144 k-points): 14 s on 16 vCPUs (AMD EPYC).", "r²SCAN+rVV10 single point (12 atoms, 144 k-points): 15 s on 16 vCPUs (AMD EPYC).", "Together these used 7.7 vCPU-minutes."]}}